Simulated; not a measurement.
{"material": "amorphous SiO₂/largely crystalline HfO₂ with an oxide layer of 75% Sc and 25% In", "family": "dipole layers between amorphous silica and largely crystalline hafnia", "design": {"dopant": "Sc", "codopant": "In", "share": 25}, "added_cations_1e14_per_cm2": {"In": 1.81, "Sc": 5.44}, "method": "Learned potentials made this structure. NEP89 quenched the two films, and PET-MAD relaxed them, and then, with every mass set to 25 u, melted the middle of the stack at 5000 K, held it at 3200 K for 4.5 ps, cooled it to 1400 K in 9 ps and then to 100 K, and relaxed it. r²SCAN at 500 eV (PAW, Γ point, dipole correction) then relaxed it for up to 12 steps, towards 0.12 eV/Å. Atoms tagged 0 stayed where the potentials put them, and those tagged 2 moved as one body. The undoped stacks' and crystalline oxides' values were calculated beforehand in the DFT code, with the same PAW files. A threshold shift is the vacuum step of a blank, which is the same stack with a layer of HfO₂, less this stack's.", "check_against_measurements": "This method missed its check: for six elements, differences between mean shifts were 0.32 V off, where 0.25 was allowed and predicting no change gives 0.44. That supports a large change's direction, and not its size. The other quantities are unchecked. No measured shift was compared for In. Measured with Sc alone, in other stacks: −0.05 V for a whole film of its oxide, with fixed charge taken out (Adachi et al., ECS Transactions 11(4), 157, 2007).", "limits": "There is no silicon channel, gate metal or fixed charge, and the layer was put at the interface by hand. The potentials have no explicit long-range electrostatics. PET-MAD's energies favour large dipoles more than r²SCAN's do, so it probably exaggerates differences between layers. The slab's free faces can set its gap. The melt's height is fixed by an assumed volume for each oxide, which the added thickness mostly repeats.", "note": "This is one small glass. Its step scatters from glass to glass by 0.6 to 1.2 V, depending on the layer, so only the mean of many is a prediction. A state's shares are as the DFT code divides it among the atoms, and another division would give other shares.", "zero_of_the_shifts": "The blank only adds HfO₂ to HfO₂, which should shift nothing, yet its vacuum step lies 0.26 ± 0.05 V from that of the stack with no layer, for an unknown cause. So the zero of these shifts is unsure by about that much, and those from the blank were mostly more negative than the measured ones. This layer's mean shift is negative from the blank and positive from the stack with no layer, so the calculation doesn't show which way it moves a threshold.", "threshold_shift_of_all_cells_V": {"mean": -0.006, "standard_error": 0.071, "cells": 124, "mean_from_the_stack_with_no_layer": 0.261}, "r2SCAN": {"vacuum_step_hafnia_less_silica_eV": -2.016, "slab_gap_eV": 4.242, "highest_filled_state_shares": {"Si": 0.03, "O": 0.96, "Hf": 0.0, "Sc": 0.01, "In": 0.0}, "lowest_empty_state_shares": {"Si": 0.0, "O": 0.39, "Hf": 0.6, "Sc": 0.0, "In": 0.0}, "threshold_shift_V": 0.104, "largest_force_left_eV_per_angstrom": 0.09, "dopants": {"In": {"effective_coordination_number": 4.79, "oxygen_bond_angstrom": 2.132, "share_of_its_oxygens_on_Si": 0.67, "share_of_its_oxygens_on_Hf": 0.33}, "Sc": {"effective_coordination_number": 4.79, "oxygen_bond_angstrom": 2.079, "share_of_its_oxygens_on_Si": 0.59, "share_of_its_oxygens_on_Hf": 0.36}}, "Si_O_Si_bridges": 39, "oxygens_on_one_Si": 18, "O_O_bonds": 0}, "structure_from_the_learned_potentials": {"cell_angstrom": [10.5, 10.5, 29.0], "elements": "Si Si O O O O Si Si O Si Si Si O O Si O O O O O Si Si Si O Si Si O O Si Si O Si O O O O O Si Si O O O O O O O O O O O Si O Si O O O Si O O O Si O O O O O O O O Si Si O O O O O O O O Hf Hf O Hf Hf O O Hf O O Hf Hf O O O Hf O O O O O O O Hf O O Hf Hf Hf Hf O O Hf Hf O O O Hf Hf O O O O O O Hf O O Hf Hf O O O O Hf O O Hf O O O Hf O Hf O Sc O Sc O O Sc O O O O O O Sc In Sc O In Sc O O", "tags": "01010001011101111101010101100000111011110001101110110101101000011001101012222211222222211221121212121111111222211221222111212212121221111122111111111111111111111111", "positions_angstrom": [[0.085, 1.847, 6.417], [1.062, 8.105, 9.449], [5.733, 1.923, 9.08], [3.547, 5.714, 10.606], [9.48, 2.924, 5.786], [9.494, 8.159, 6.357], [8.336, 3.964, 6.413], [0.353, 0.462, 12.834], [6.788, 7.422, 6.127], [3.29, 4.232, 11.214], [6.775, 2.135, 10.321], [1.882, 2.383, 16.245], [6.843, 3.628, 5.838], [4.037, 7.395, 12.502], [4.566, 6.898, 11.039], [4.165, 4.091, 12.589], [6.034, 6.283, 11.152], [1.706, 10.012, 13.411], [8.656, 5.58, 6.308], [3.579, 9.701, 15.496], [0.212, 9.227, 6.708], [0.38, 3.225, 11.542], [4.4, 2.756, 8.684], [9.913, 3.752, 12.694], [8.275, 7.118, 6.789], [8.847, 7.013, 9.831], [1.489, 8.529, 10.942], [4.267, 8.167, 5.346], [3.259, 9.254, 6.096], [3.869, 7.798, 8.464], [1.657, 8.867, 5.985], [5.261, 3.991, 6.099], [0.864, 1.677, 11.91], [8.401, 5.548, 10.295], [6.435, 9.134, 15.946], [4.216, 2.88, 5.474], [8.928, 2.251, 16.278], [9.248, 8.584, 12.474], [7.165, 5.15, 11.217], [3.662, 3.184, 10.041], [1.594, 2.156, 5.868], [10.28, 0.24, 6.221], [2.362, 7.375, 8.892], [4.657, 8.002, 9.863], [2.227, 6.274, 14.061], [8.092, 7.309, 8.409], [8.25, 1.773, 9.703], [1.088, 3.65, 15.547], [6.658, 3.735, 10.71], [3.715, 9.208, 7.666], [7.05, 5.146, 14.274], [8.554, 7.978, 11.132], [5.203, 6.975, 6.025], [7.578, 5.2, 12.778], [8.313, 3.641, 7.993], [8.35, 8.849, 13.818], [2.879, 0.234, 14.46], [0.012, 2.103, 8.019], [10.418, 6.964, 9.545], [4.516, 6.73, 7.465], [3.172, 1.799, 6.145], [5.078, 5.465, 5.399], [3.427, 1.845, 7.756], [1.729, 4.11, 11.535], [10.182, 3.4, 10.093], [3.462, 0.288, 5.589], [4.916, 3.97, 7.711], [6.779, 1.649, 14.77], [6.346, 1.46, 11.714], [9.313, 2.744, 8.887], [6.77, 7.534, 15.977], [0.502, 9.185, 8.327], [8.218, 2.551, 19.941], [4.337, 4.291, 21.842], [1.86, 2.536, 23.599], [4.669, 6.041, 23.653], [9.919, 2.534, 23.654], [1.86, 6.038, 23.6], [3.433, 2.759, 16.412], [9.449, 5.905, 18.096], [3.226, 9.538, 22.126], [7.109, 9.54, 23.598], [5.814, 7.787, 23.228], [0.563, 4.283, 23.229], [4.337, 0.789, 21.842], [1.809, 7.789, 21.641], [0.562, 7.785, 23.228], [10.418, 7.662, 13.221], [8.069, 4.208, 17.873], [0.565, 0.784, 23.229], [8.477, 9.537, 22.126], [9.531, 9.536, 16.299], [5.458, 4.075, 17.785], [9.589, 0.786, 21.841], [9.465, 9.663, 18.346], [7.059, 7.784, 21.641], [0.918, 9.248, 18.608], [1.86, 9.536, 23.599], [8.146, 0.7, 18.021], [7.111, 6.04, 23.601], [8.163, 9.569, 20.046], [2.923, 9.584, 20.131], [6.82, 4.217, 19.517], [6.281, 6.59, 14.667], [2.757, 2.59, 19.788], [2.098, 7.858, 19.471], [1.668, 4.58, 19.543], [3.226, 6.04, 22.127], [5.812, 0.787, 23.229], [4.668, 9.537, 23.653], [7.107, 2.536, 23.598], [4.641, 9.656, 17.236], [9.486, 2.394, 18.229], [9.92, 6.035, 23.651], [1.809, 4.288, 21.643], [3.305, 0.495, 18.042], [8.476, 2.534, 22.127], [8.477, 6.035, 22.126], [4.666, 2.541, 23.654], [5.812, 9.383, 19.044], [10.423, 4.125, 18.729], [3.542, 7.913, 18.011], [9.587, 4.283, 21.842], [5.652, 2.446, 19.779], [3.226, 2.54, 22.126], [7.059, 0.787, 21.642], [2.623, 4.819, 17.84], [5.812, 4.289, 23.23], [4.26, 2.382, 18.205], [7.057, 4.289, 21.643], [8.249, 5.879, 19.937], [1.809, 0.79, 21.641], [9.588, 7.786, 21.839], [6.95, 7.692, 19.501], [10.299, 0.86, 19.341], [3.099, 6.052, 19.987], [6.789, 0.709, 19.476], [1.091, 1.994, 17.622], [4.338, 7.789, 21.84], [9.919, 9.535, 23.653], [1.788, 0.651, 19.396], [9.867, 1.002, 14.015], [4.379, 5.959, 17.951], [8.279, 6.966, 16.079], [6.969, 3.107, 16.182], [5.818, 4.104, 14.544], [1.938, 7.894, 12.715], [9.939, 9.958, 11.973], [5.726, 6.013, 19.598], [5.418, 2.259, 13.274], [8.67, 7.788, 18.407], [0.259, 6.468, 16.525], [0.6, 6.418, 19.296], [8.209, 4.49, 15.173], [6.069, 7.12, 17.397], [3.934, 1.068, 13.615], [1.906, 5.5, 15.895], [8.111, 0.105, 15.095], [9.808, 7.833, 15.254], [1.784, 1.151, 15.228], [9.778, 3.084, 14.557], [4.186, 5.795, 13.964], [5.662, 1.072, 17.557], [3.936, 5.906, 15.959]]}, "structure_after_r2SCAN": {"cell_angstrom": [10.5, 10.5, 29.0], "elements": "Si Si O O O O Si Si O Si Si Si O O Si O O O O O Si Si Si O Si Si O O Si Si O Si O O O O O Si Si O O O O O O O O O O O Si O Si O O O Si O O O Si O O O O O O O O Si Si O O O O O O O O Hf Hf O Hf Hf O O Hf O O Hf Hf O O O Hf O O O O O O O Hf O O Hf Hf Hf Hf O O Hf Hf O O O Hf Hf O O O O O O Hf O O Hf Hf O O O O Hf O O Hf O O O Hf O Hf O Sc O Sc O O Sc O O O O O O Sc In Sc O In Sc O O", "tags": "01010001011101111101010101100000111011110001101110110101101000011001101012222211222222211221121212121111111222211221222111212212121221111122111111111111111111111111", "positions_angstrom": [[0.085, 1.847, 6.417], [1.06, 8.113, 9.424], [5.733, 1.923, 9.08], [3.708, 5.734, 10.465], [9.48, 2.924, 5.786], [9.494, 8.159, 6.357], [8.336, 3.964, 6.413], [0.244, 0.644, 12.7], [6.788, 7.422, 6.127], [3.296, 4.314, 11.116], [6.759, 2.244, 10.293], [1.702, 2.538, 16.119], [6.843, 3.628, 5.838], [3.943, 7.449, 12.421], [4.594, 6.978, 11.004], [4.111, 4.186, 12.533], [6.083, 6.44, 11.215], [1.562, 10.181, 13.291], [8.656, 5.58, 6.308], [3.37, 9.807, 15.348], [0.212, 9.227, 6.708], [0.375, 3.431, 11.465], [4.4, 2.756, 8.684], [9.933, 4.014, 12.613], [8.275, 7.118, 6.789], [8.854, 7.053, 9.82], [1.46, 8.62, 10.894], [4.267, 8.167, 5.346], [3.259, 9.254, 6.096], [3.869, 7.798, 8.464], [1.657, 8.867, 5.985], [5.261, 3.991, 6.099], [0.824, 1.88, 11.855], [8.422, 5.621, 10.386], [6.219, 9.226, 15.81], [4.216, 2.88, 5.474], [8.792, 2.359, 16.125], [9.18, 8.77, 12.344], [7.103, 5.204, 11.164], [3.638, 3.171, 10.035], [1.594, 2.156, 5.868], [10.28, 0.24, 6.221], [2.362, 7.375, 8.892], [4.679, 8.076, 9.834], [2.092, 6.391, 13.943], [8.092, 7.309, 8.409], [8.256, 1.832, 9.763], [0.907, 3.802, 15.434], [6.566, 3.873, 10.487], [3.715, 9.208, 7.666], [6.886, 5.203, 14.229], [8.521, 8.116, 11.022], [5.203, 6.975, 6.025], [7.384, 4.992, 12.741], [8.313, 3.641, 7.993], [8.248, 9.039, 13.664], [2.701, 0.39, 14.346], [0.012, 2.103, 8.019], [10.427, 6.967, 9.558], [4.516, 6.73, 7.465], [3.172, 1.799, 6.145], [5.078, 5.465, 5.399], [3.427, 1.845, 7.756], [1.724, 4.316, 11.406], [10.174, 3.518, 10.022], [3.462, 0.288, 5.589], [4.916, 3.97, 7.711], [6.618, 1.758, 14.694], [6.334, 1.668, 11.729], [9.313, 2.744, 8.887], [6.604, 7.646, 15.833], [0.502, 9.185, 8.327], [8.014, 2.674, 19.79], [4.117, 4.431, 21.675], [1.64, 2.676, 23.433], [4.449, 6.18, 23.487], [9.699, 2.673, 23.488], [1.64, 6.178, 23.434], [3.257, 2.908, 16.268], [9.262, 6.054, 17.921], [3.006, 9.677, 21.96], [6.889, 9.679, 23.432], [5.594, 7.926, 23.062], [0.343, 4.423, 23.063], [4.117, 0.928, 21.676], [1.589, 7.928, 21.474], [0.342, 7.924, 23.062], [10.334, 7.856, 13.121], [7.862, 4.29, 17.736], [0.345, 0.924, 23.063], [8.257, 9.676, 21.96], [9.37, 9.693, 16.162], [5.248, 4.224, 17.685], [9.369, 0.925, 21.675], [9.27, 9.81, 18.196], [6.839, 7.924, 21.475], [0.724, 9.397, 18.449], [1.64, 9.676, 23.433], [7.951, 0.846, 17.856], [6.891, 6.179, 23.434], [7.959, 9.716, 19.884], [2.726, 9.726, 19.965], [6.616, 4.356, 19.368], [6.146, 6.684, 14.516], [2.557, 2.734, 19.648], [1.909, 8.013, 19.298], [1.46, 4.73, 19.376], [3.006, 6.18, 21.96], [5.592, 0.927, 23.062], [4.448, 9.677, 23.487], [6.887, 2.676, 23.432], [4.449, 9.809, 17.083], [9.306, 2.538, 18.071], [9.7, 6.174, 23.485], [1.589, 4.427, 21.477], [3.116, 0.643, 17.888], [8.256, 2.674, 21.961], [8.256, 6.175, 21.96], [4.446, 2.68, 23.488], [5.63, 9.513, 18.862], [10.22, 4.28, 18.564], [3.377, 8.065, 17.859], [9.367, 4.423, 21.676], [5.443, 2.582, 19.645], [3.006, 2.679, 21.96], [6.839, 0.926, 21.476], [2.445, 4.943, 17.696], [5.591, 4.428, 23.064], [4.051, 2.531, 18.078], [6.837, 4.428, 21.477], [8.053, 6.014, 19.761], [1.589, 0.929, 21.475], [9.368, 7.926, 21.673], [6.759, 7.824, 19.329], [10.1, 1.002, 19.192], [2.893, 6.201, 19.824], [6.595, 0.857, 19.31], [0.925, 2.162, 17.507], [4.118, 7.929, 21.674], [9.699, 9.674, 23.487], [1.583, 0.792, 19.236], [9.706, 1.18, 13.839], [4.199, 6.096, 17.831], [8.13, 7.129, 15.918], [6.779, 3.18, 16.118], [5.644, 4.205, 14.597], [1.87, 8.042, 12.665], [9.87, 10.133, 11.811], [5.528, 6.164, 19.487], [5.285, 2.402, 13.225], [8.494, 7.932, 18.26], [0.101, 6.639, 16.382], [0.406, 6.565, 19.115], [8.066, 4.613, 15.139], [5.947, 7.166, 17.257], [3.77, 1.23, 13.534], [1.738, 5.648, 15.766], [8.002, 0.27, 14.935], [9.677, 8.001, 15.114], [1.597, 1.281, 15.133], [9.605, 3.252, 14.413], [4.049, 5.893, 13.879], [5.473, 1.236, 17.415], [3.768, 6.074, 15.846]]}, "run_times": ["melt and quench of 2 cells with the learned potential PET-MAD, 64 runs (164 atoms): 2,433 to 5,319 s each on 4 vCPUs (AMD EPYC, Intel Xeon).", "r²SCAN relaxation, 126 runs (164 atoms): 102 to 1,076 s each on 16 vCPUs (AMD EPYC, Intel Xeon).", "HSE06 single point, 4 runs (164 atoms): 652 to 1,494 s each on 16 vCPUs (AMD EPYC, Intel Xeon)."]}